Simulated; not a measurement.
{"material": "amorphous Ge₃₉Ga₁₃Se₄₈", "family": "chalcogenide glasses", "design": {"Ge": 39, "As": 0, "Sb": 0, "Si": 0, "Ga": 13, "chalcogens": {"Se": 100}}, "nominal_atomic_percent": {"Ge": 39, "Ga": 13, "Se": 48.0}, "method": "A learned potential (a NEP fitted to r²SCAN-D3) cooled 16 melts of about 400 atoms from 1400 K at 0.5 K/ps in LAMMPS. The melts were cooled under 0.1 GPa, which was then released. The densities and neighbours are the potential's, at 300 K, over the 16 that stayed amorphous. The mean coordination counts an atom's neighbours, which lie within 1.18 times the sum of the covalent radii. The neighbours are counted in the same way. The rest are means over small cells, which the potential quenched faster. r²SCAN-D3 in the DFT code relaxed the atoms without spin, in a cell whose volume the potential had set, and HSE06 was run on the result. A gap lies between a cell's highest filled and lowest empty levels at Γ. The gap without tail states leaves about four orbitals per hundred atoms out of each band. The formation energy is from the elements' crystals, with no correction. The quench is many orders of magnitude faster than any real melt's, and the glass has no hydrogen or pores, so a deposited film may be denser or lighter. This composition may crystallise or unmix when it is really melted. In tests r²SCAN-D3 lowered the potential's resting cells by 20 to 75 meV/atom, so the potential's structures are approximate.", "check_against_measurements": {"summary": "This method's density was compared with 44 bulk chalcogenide glasses. It was 5% low on average and 12% low at worst, and a change between any two was off by 4.4% (root mean square). Between like glasses of one series it did no better than keeping the volume of an atom constant. The error follows the composition, for a reason that is unchecked. Ge–As–Se glasses with at most 25% Ge and at least 60% Se were 6 to 10% too light and GeS₂ 12%, while selenides with 33 to 40% Ge were within 2%, glasses with Ga within about 3%, and tellurides 0 to 5% too light. The number density is the same quantity over the known mean mass, so it has the same errors. No deposited film was compared, and nor was any gap, formation energy or coordination number.", "properties": {"density": {"bar": "met", "least_change_taken_as_resolved": "13%"}, "number density": {"bar": "met", "least_change_taken_as_resolved": "13%"}}}, "density_g_per_cm3": {"mean": 4.721, "standard_error": 0.008}, "atoms_per_nm3": {"mean": 37.759, "standard_error": 0.066}, "mean_coordination": {"mean": 3.211, "standard_error": 0.005}, "formation_energy_ev_per_atom": {"mean": -0.22, "standard_error": 0.003}, "r2scan_gap_ev": {"mean": 0.66, "standard_error": 0.054}, "r2scan_gap_without_tail_states_ev": {"mean": 1.511, "standard_error": 0.018}, "hse06_gap_ev": {"mean": 0.942, "standard_error": 0.052}, "hse06_gap_without_tail_states_ev": {"mean": 1.885, "standard_error": 0.02}, "each_glass_density_g_per_cm3": [4.702, 4.717, 4.701, 4.664, 4.747, 4.665, 4.756, 4.688, 4.688, 4.744, 4.761, 4.737, 4.767, 4.717, 4.737, 4.746], "neighbours": {"Ga": {"Ga": {"number": 0.007, "distance_angstrom": 2.381}, "Ge": {"number": 0.325, "distance_angstrom": 2.491}, "Se": {"number": 3.671, "distance_angstrom": 2.456}}, "Ge": {"Ga": {"number": 0.108, "distance_angstrom": 2.491}, "Ge": {"number": 1.617, "distance_angstrom": 2.54}, "Se": {"number": 1.975, "distance_angstrom": 2.503}}, "Se": {"Ga": {"number": 0.994, "distance_angstrom": 2.456}, "Ge": {"number": 1.604, "distance_angstrom": 2.503}}}, "small_cells": {"asked": 6, "relaxed": 6, "with_hse06": 6, "whose_relaxation_ended_early": 0, "with_crystalline_order": 0}, "run_times": ["a learned potential's quench at 0.5 K/ps in LAMMPS, 4 melts to a run, 4 runs (400 atoms): 7,775 to 9,912 s each on 4 vCPUs (AMD EPYC).", "a learned potential's quench of 6 small cells in LAMMPS (79 atoms): 303 s on 4 vCPUs (AMD EPYC).", "r²SCAN-D3 relaxation, 6 runs (77 to 79 atoms): 71 to 332 s each on 16 vCPUs (AMD EPYC, Intel Xeon).", "r²SCAN-D3 single point, 6 runs (77 to 79 atoms): 13 to 18 s each on 16 vCPUs (AMD EPYC, Intel Xeon).", "HSE06 single point, 6 runs (77 to 79 atoms): 31 to 58 s each on 16 vCPUs (AMD EPYC, Intel Xeon)."]}